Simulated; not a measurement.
{"formula": "Ir2CoSi", "space_group": "Cmcm", "property": "electric field gradients and quadrupole couplings", "method": {"name": "r²SCAN", "program": "dft", "known_error": "These runs use the DFT code's usual PAW data, as the ground state did."}, "notes": ["The gradients are for atoms at rest. Vzz is the tensor's principal value of largest size. A coupling is the size of eQVzz/h, for the isotope's tabulated quadrupole moment Q (Stone, IAEA, INDC(NDS)-0833, 2021).", "Spin–orbit coupling is left out, which can move the gradients at and beside Ir. In our tests it moved some heavy elements' by next to nothing, and Bi's in Bi₂Se₃ by over half.", "The gradients are those of the magnetic state, whose order, uneven filling of the orbitals or slight distortion can give a site a gradient or an asymmetry that the structure's symmetry forbids. Where it makes a site's atoms differ, the largest is given. An NQR line leaves out the hyperfine field of that order, which would split it.", "The remaining notes are on the crystal's structure and ground state.", "r²SCAN puts the magnetic metals Cr, Fe and Co too low in energy beside many of their compounds, so one that has been made can seem unstable, most of all where that element is among its competing phases.", "r²SCAN can give a metal moments that are too large, or that the real one lacks, and can choose the wrong order."], "caution": "Some of these results are doubtful; see the notes after them.", "structure": {"cell": {"a": 2.791, "b": 10.389, "c": 7.167}, "sites": [["Ir", "8f", 0, 0.1289, 0.0412], ["Co", "4c", 0, 0.4688, 0.25], ["Si", "4c", 0, 0.7599, 0.25]], "relaxed_in": "r²SCAN", "starting_structure": "a calculated one from the Alexandria database"}, "values": {"sites": {"Ir": {"Vzz_1e21_V_per_m2": -3.74, "asymmetry": 0.18, "Vzz_axis": "at 44° to its shortest bond (to Si)", "isotope": "191Ir", "quadrupole_coupling_size_MHz": 73.9, "highest_NQR_line_MHz": 37.1}, "Co": {"Vzz_1e21_V_per_m2": 4.79, "asymmetry": 0.02, "isotope": "59Co", "quadrupole_coupling_size_MHz": 48.6, "highest_NQR_line_MHz": 10.4}, "Si": {"Vzz_1e21_V_per_m2": 3.65, "asymmetry": 0.92}}}, "ground_state": {"method": "r²SCAN", "program": "dft", "energy_above_hull_meV_per_atom": 106, "magnetic_order": "ferromagnetic", "kind_of_order_is_decided_in_this_method": false}, "notes_on_the_results": {"notes": ["By Löwdin's projections in the DFT code, Ir's d orbitals hold 8.10 electrons, and dxy + dx²−y² − (dxz + dyz)/2 − dz² is −0.03, with z along the axis of Vzz. These counts move charge from anions to cations, so they compare only between sites with like neighbours, and to about 0.03 electron. A positive imbalance makes Vzz more positive, but uneven p orbitals, which aren't counted, often outweigh it.", "The gradient at Ir is less sure than the known error says.", "At Co and Si, a coarser mesh of k-points may change the gradient by up to a quarter, or by 0.04 × 10²¹ V/m² where it is small.", "Where the asymmetry is near 1, Vzz's sign and axis say little.", "The remaining notes are on the crystal's structure and ground state.", "The magnetic order is undecided, since the lowest states are too close to rank with confidence."]}, "run_times": {"this_property": ["r²SCAN single point with electric field gradients (8 atoms, 3,888 k-points, spin-polarised): 55 s on 16 vCPUs (Intel Xeon).", "r²SCAN single point with electric field gradients on a coarser k-mesh as a check (8 atoms, 1,800 k-points, spin-polarised): 75 s on 16 vCPUs (Intel Xeon).", "r²SCAN single point (8 atoms, 864 k-points, spin-polarised): 30 s on 16 vCPUs (Intel Xeon).", "Together these used 43 vCPU-minutes."]}}